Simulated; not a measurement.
{"formula": "ScCo3", "space_group": "P6_3/mmc", "property": "electric field gradients and quadrupole couplings", "method": {"name": "r²SCAN", "program": "dft", "known_error": "In our tests on 74 crystals, none a known magnet or with a U, 83 quadrupole couplings lay typically 10% from the measured ones, but small ones can be far off, and in four salts with nearly degenerate d orbitals Fe's Mössbauer splittings were mostly 1.6 to 3 times too large."}, "notes": ["The gradients are for atoms at rest. Vzz is the tensor's principal value of largest size. A coupling is the size of eQVzz/h, for the isotope's tabulated quadrupole moment Q (Stone, IAEA, INDC(NDS)-0833, 2021). A site's number counts its element's sites in the structure's order.", "The gradients are those of the magnetic state, whose order, uneven filling of the orbitals or slight distortion can give a site a gradient or an asymmetry that the structure's symmetry forbids. Where it makes a site's atoms differ, the largest is given. An NQR line leaves out the hyperfine field of that order, which would split it.", "The remaining notes are on the crystal's structure and ground state.", "r²SCAN puts the magnetic metals Cr, Fe and Co too low in energy beside many of their compounds, so one that has been made can seem unstable, most of all where that element is among its competing phases.", "r²SCAN can give a metal moments that are too large, or that the real one lacks, and can choose the wrong order."], "caution": "Some of these results are doubtful; see the notes after them.", "structure": {"cell": {"a": 4.844, "c": 15.685}, "sites": [["Sc", "2c", "1/3", "2/3", 0.25], ["Sc", "4f", "1/3", "2/3", 0.0373], ["Co", "2a", 0, 0, 0], ["Co", "2b", 0, 0, 0.25], ["Co", "2d", "1/3", "2/3", 0.75], ["Co", "12k", 0.1673, 0.3346, 0.625]], "relaxed_in": "r²SCAN", "starting_structure": "a guess, made by putting other elements into another crystal's structure, and relaxing or resizing it with learned potentials"}, "values": {"sites": {"Sc1": {"Vzz_1e21_V_per_m2": 3.28, "asymmetry": 0.0, "Vzz_axis": "along c", "isotope": "45Sc", "quadrupole_coupling_size_MHz": 17.5, "highest_NQR_line_MHz": 3.74}, "Sc2": {"Vzz_1e21_V_per_m2": 0.58, "asymmetry": 0.0, "Vzz_axis": "along c", "isotope": "45Sc", "quadrupole_coupling_size_MHz": 3.08, "highest_NQR_line_MHz": 0.659}, "Co1": {"Vzz_1e21_V_per_m2": -2.45, "asymmetry": 0.0, "isotope": "59Co", "quadrupole_coupling_size_MHz": 24.8, "highest_NQR_line_MHz": 5.32}, "Co2": {"Vzz_1e21_V_per_m2": -5.85, "asymmetry": 0.0, "isotope": "59Co", "quadrupole_coupling_size_MHz": 59.4, "highest_NQR_line_MHz": 12.7}, "Co3": {"Vzz_1e21_V_per_m2": -4.44, "asymmetry": 0.0, "isotope": "59Co", "quadrupole_coupling_size_MHz": 45.1, "highest_NQR_line_MHz": 9.67}, "Co4": {"Vzz_1e21_V_per_m2": -4.91, "asymmetry": 0.72, "isotope": "59Co", "quadrupole_coupling_size_MHz": 49.9, "highest_NQR_line_MHz": 10.1}}}, "ground_state": {"method": "r²SCAN", "program": "dft", "energy_above_hull_meV_per_atom": 15, "magnetic_order": "ferromagnetic"}, "notes_on_the_results": {"notes": ["At Co1, Co2, Co3 and Co4, a coarser mesh of k-points may change the gradient by up to a quarter, or by 0.04 × 10²¹ V/m² where it is small."]}, "run_times": {"this_property": ["r²SCAN single point with electric field gradients, 2 runs (24 atoms, spin-polarised): 2.4 min (676 k-points) and 2.7 min (400 k-points) on 16 vCPUs (Intel Xeon)."]}}